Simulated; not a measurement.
{"formula": "C18H8N4O2", "space_group": "C2/m", "property": "relaxed structure and formation energy", "method": {"name": "r²SCAN+rVV10", "program": "dft", "known_error": "On molecular and organic crystals with hydrogen in our tests, none with a Hubbard U, it put 14 formation energies 0.1 eV per atom below their measured enthalpies, and made volumes 5% too small, on average. Its competing phases and elements may have used any of our builds. Put on one zero, their energies agreed within 0.13 meV per atom in nine of ten, but about one magnetic run in fifty ended in another state."}, "notes": ["The hull is built from a list of measured and predicted phases of these elements, in the same method. Most of those were relaxed by a learned potential and then loosely by DFT, which in a few left the potential's cell as it was.", "The formation energy leaves out zero-point energy, which matters with so much hydrogen.", "The cohesive energy is relative to free atoms, and not to free molecules.", "An organic compound can lie far above the hull and still keep, since its bonds change only over high barriers.", "The groups are judged by their atoms' distances, and leave out bonds to metals.", "A label such as C1 counts that element's sites, in the structure's order.", "The formation energy is relative to graphite, H₂ molecules, O₂ molecules and N₂ molecules.", "Our list of phases has no other structure of this formula, so none was compared."], "caution": "Some of these results are doubtful; see the notes after them.", "values": {"formation_energy_eV_per_atom": -0.014, "energy_above_hull_meV_per_atom": 273, "cohesive_energy_eV_per_atom": 5.71, "band_gap_eV": 1.67, "gap_is_direct": false, "least_direct_gap_eV": 1.73, "density_g_per_cm3": 1.71, "volume_Å3_per_atom": 9.47, "magnetic_order": "none", "covalent_groups_of_non_metals_per_formula_unit": {"C18H8N4O2": 1}, "dimensions_of_bonding": 0, "is_polar": false, "nearest_neighbours_Å": {"C–H": 1.08, "C–O": 1.23, "C–N": 1.31, "C–C": 1.38}, "neighbours": {"C1": "1 O at 1.23 Å and 2 C at 1.48 Å", "C2": "1 N at 1.36 Å and 2 C at 1.41 and 1.42 Å", "C3": "1 H at 1.09 Å, 1 N at 1.31 Å and 1 C at 1.42 Å (N–C–C 122°)", "C4": "3 C (1 at 1.38, 1 at 1.43 and 1 at 1.48 Å)", "C5": "1 H at 1.08 Å and 2 C at 1.38 and 1.41 Å (C–C–C 120°)", "H1 and H2": "1 C at 1.08 to 1.09 Å", "O": "1 C at 1.23 Å", "N": "2 C at 1.31 and 1.36 Å (116° apart)"}, "lowest_mixture_of_other_formulas": [{"formula": "C", "share_of_atoms": 0.5}, {"formula": "NH4CH2O2N", "space_group": "Ibam", "share_of_atoms": 0.344, "formation_energy_eV_per_atom": -0.731, "structure_is_from": "the Materials Project"}, {"formula": "C3H6N6", "space_group": "P2_1/c", "share_of_atoms": 0.156, "formation_energy_eV_per_atom": -0.23}], "energy_above_that_mixture_meV_per_atom": 273}, "measured": ["Measured at an unlisted temperature: a = 10.591 Å, b = 16.035 Å, c = 3.802 Å and β = 95.61° (Liang et al., Chemistry of Materials, 2010; COD 4000924). The relaxed volume is 5.7% smaller. In the measured cell, the relaxed fractional coordinates put every atom but H within 0.06 Å of its measured place, and every H within 0.20 Å. A measured place of H is often rough, above all where it was found with X-rays, which hardly see H and put it too near the atom that it is bonded to.", "Measured: volume 10.04 Å³/atom (296 K, diffraction)."], "structure": {"cell": {"a": 10.333, "b": 15.953, "c": 3.683, "beta": 93.72}, "sites": [["C", "4i", 0.1281, 0, 0.2057], ["C", "8j", 0.0611, 0.2306, 0.1012], ["C", "8j", 0.0603, 0.3729, 0.1033], ["C", "8j", 0.0618, 0.0794, 0.0989], ["C", "8j", 0.1213, 0.154, 0.1977], ["H", "8j", 0.1076, 0.4313, 0.186], ["H", "8j", 0.2133, 0.1553, 0.3565], ["O", "4i", 0.2338, 0, 0.3788], ["N", "8j", 0.1205, 0.3036, 0.2046]], "relaxed_in": "r²SCAN+rVV10", "before_relaxation": {"source": "a measured one from the Crystallography Open Database", "space_group": "C2/m", "cell": {"a": 10.591, "b": 16.035, "c": 3.802, "beta": 95.61}, "sites": [["C", "4i", 0.1255, 0, 0.2093], ["C", "8j", 0.06, 0.2303, 0.1014], ["C", "8j", 0.0596, 0.3716, 0.102], ["C", "8j", 0.061, 0.0797, 0.1015], ["C", "8j", 0.1185, 0.1539, 0.1994], ["H", "8j", 0.097, 0.4226, 0.1657], ["H", "8j", 0.1971, 0.1537, 0.332], ["O", "4i", 0.2289, 0, 0.3836], ["N", "8j", 0.1194, 0.3033, 0.2049]]}}, "notes_on_the_results": {"notes": ["DFT reaches this structure both by itself and after a learned potential has taken the relaxation's first steps. No distortion of lower symmetry was looked for, except any that an order of spins or orbitals brings, so the crystal may be unstable against one.", "Its volume ends 6% smaller than in the measured structure from which it began. The calculation leaves out thermal and zero-point expansion.", "The strongest bonds, judged by their lengths, form separate C₁₈H₈O₂N₄ groups, and the shortest contact between those is H–H at 2.19 Å. Between atoms other than H it is C–N at 3.21 Å.", "No moments survive from a start with parallel spins.", "The band gap is indirect, from Γ to the zone-boundary point k = (0, 1, 0.5). The least direct gap lies at the zone-boundary point k = (0, 1, 0.5). Here k is in the reciprocal axes of the conventional cell.", "In our tests on crystals of molecules, so narrow a gap in r²SCAN+rVV10 was typically 25 to 40% narrower than HSE06's, which may itself be too narrow."]}, "run_times": {"relaxation_and_ground_state": ["The learned potential PET-MAD, first guess at the structure, which DFT may not use (32 atoms): 24 s on 4 vCPUs (AMD EPYC).", "r²SCAN+rVV10 single point, 2 runs (32 atoms, 32 k-points, spin-polarised): 8 s each on 16 vCPUs (AMD EPYC).", "r²SCAN+rVV10 relaxation, 4 runs (32 atoms): from 6 s (40 k-points, 2 steps) to 15 s (32 k-points, 13 steps) on 16 vCPUs (AMD EPYC), summing to 42 s.", "r²SCAN+rVV10 single point with band energies, 2 runs (32 atoms, 40 k-points): 5 s (bands at 34 k-points) and 11 s (bands at 91 k-points) on 16 vCPUs (AMD EPYC).", "Together these used 21 vCPU-minutes."]}}